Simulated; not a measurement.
{"formula": "Li2AgVS4", "space_group": "P-42m", "property": "refractive index and optical absorption", "method": {"name": "r²SCAN+rVV10 by independent particles, moved to HSE06's gap, without excitons, local fields, phonons or spin–orbit coupling", "program": "dft", "known_error": "In our tests on 54 crystals with direct gaps over 1.2 eV, it missed the refractive index measured below the gap by 3% on average, while Abbe numbers were about a quarter too high, and absorption near the edge was often only half the measured."}, "notes": ["The onsets share the error of HSE06's gap. In our tests on nine compounds of Cu with an early transition metal, HSE06 was usually too wide, by 0.3 eV on average, and in two such oxides of Ag it was within 0.25.", "The remaining notes are on the crystal's structure and ground state.", "r²SCAN+rVV10 puts Cu's and Ag's filled d levels too high, so such a compound's gap is typically 0.6 to 1.1 eV too narrow, and can close."], "values": {"refractive_index_at_long_wavelengths": 2.15, "electronic_permittivity": 4.63, "refractive_index_at_589_nm": 2.33, "refractive_index_at_589_nm_by_polarisation": {"across c": 2.29, "along c": 2.42}, "birefringence_at_long_wavelengths": 0.116, "birefringence_at_589_nm": 0.123, "abbe_number": null, "onset_of_direct_absorption_at_1_per_μm_eV": 2.81, "onset_above_band_gap_eV": 0.46, "onset_of_direct_absorption_at_10_per_μm_eV": 2.87, "direct_absorption_at_589_nm_per_μm": 0, "efficiency_of_an_ideal_solar_cell_0.5_μm_thick_by_direct_absorption_percent": 6.2}, "structure": {"cell": {"a": 5.926, "c": 5.744}, "sites": [["Li", "2e", 0.5, 0, 0], ["Ag", "1b", 0.5, 0.5, 0.5], ["V", "1d", 0.5, 0.5, 0], ["S", "4n", 0.2813, 0.2813, 0.2035]], "relaxed_in": "r²SCAN+rVV10", "starting_structure": "a calculated one, made by putting other elements into a structure from the Materials Project or the Crystallography Open Database and relaxing it with the learned potential PET-OMat"}, "ground_state": {"method": "r²SCAN+rVV10", "program": "dft", "energy_above_hull_meV_per_atom": 37, "magnetic_order": "none"}, "notes_on_the_results": {"notes": ["Every transition is moved up by 0.84 eV, which makes the least direct gap 2.52 eV, as in HSE06. The band gap in HSE06 is 2.35 eV, and without phonons nothing is absorbed between the two.", "The transition across r²SCAN+rVV10's least direct gap, at R, is forbidden or nearly so: its Kane energy 2|p|²/m is under 0.01 eV. No transition at that point up to 3.0 eV higher has a mean Kane energy of 1 eV.", "Some polarisation reaches 1 per μm at 2.80 eV, and at 3.05 eV all of them do, a spread of 0.25 eV. By axis, it is first reached at 2.80 eV across c and 3.05 eV along c.", "Up to 10 eV, the mean ε₂, smoothed by 0.1 eV, has 6 peaks, of which the lowest in energy and the most prominent are 3.1 at 3.0 eV, 4.8 at 4.5 eV, 6.4 at 5.6 eV and 3.8 at 7.9 eV.", "The mean index rises by 0.2224 from 656 to 486 nm, for an Abbe number of 6.0, which doesn't count, since the crystal absorbs at or near those wavelengths.", "Sunlight (AM1.5G) offers 8.2 mA/cm² above the band gap of 2.35 eV, of which a film 500 nm thick on a mirror, with no reflection at its front, absorbs 3.3 by direct transitions. With only the radiative loss of a perfect absorber with that gap, a film's efficiency would be 6.2%.", "The remaining notes are on the crystal's structure and ground state.", "The crystal's relaxation began in space group Cmm2 with 8 atoms in the primitive cell, and ended within 0.03 Å of the higher symmetry of space group P-42m."]}, "run_times": {"this_property": ["HSE06 single point with band energies (8 atoms, 54 k-points, bands at 4 k-points): 13 s on 16 vCPUs (AMD EPYC).", "r²SCAN+rVV10 single point with independent-particle optics (8 atoms, 96 k-points, 24-point k-mesh for the optics, 74 bands, k·p interpolation between the k-points): 30 s on 4 vCPUs (AMD EPYC).", "r²SCAN+rVV10 single point with independent-particle optics (8 atoms, 96 k-points, 1 k-point for the optics, 20 empty bands): 24 s on 4 vCPUs (AMD EPYC).", "Together these used 7.1 vCPU-minutes."]}}